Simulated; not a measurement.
{"formula": "C22H20N2O8", "space_group": "P-1", "property": "refractive index and optical absorption", "method": {"name": "r²SCAN+rVV10 by independent particles, moved to HSE06's gap, without excitons, local fields, phonons or spin–orbit coupling", "program": "dft", "known_error": "In our tests on three crystals of molecules or rare-gas atoms the refractive index was 6 to 9% too high, partly because their relaxed cells are denser than the measured ones."}, "notes": ["Local fields, which are strong in a molecule or a molecular ion, would lower the index most along its bonds, and can halve the birefringence, though they hardly changed a carbonate's.", "The onsets rest on HSE06's gap, which is too narrow in such crystals, and leave out excitons, which lower a real edge and so take back much of that error, or reverse it. In our two tests, that gap lay 0.3 and 0.4 eV above the measured edge of absorption.", "Coordinates of k are in the reciprocal axes of the conventional cell.", "The remaining notes are on the crystal's structure and ground state.", "In a crystal of molecules, the gap in r²SCAN+rVV10 was typically 35 to 45% narrower than by G₀W₀ in our tests."], "values": {"refractive_index_at_long_wavelengths": 1.79, "electronic_permittivity": 3.2, "refractive_index_at_589_nm": 1.84, "refractive_index_at_589_nm_by_polarisation": {"at 31° from b": 1.51, "at 47° from a": 1.96, "at 33° from c": 2.0}, "birefringence_at_long_wavelengths": 0.433, "birefringence_at_589_nm": 0.485, "abbe_number": 22, "onset_of_direct_absorption_at_1_per_μm_eV": 4.45, "onset_above_band_gap_eV": 0.33, "onset_of_direct_absorption_at_10_per_μm_eV": 4.54, "direct_absorption_at_589_nm_per_μm": 0, "efficiency_of_an_ideal_solar_cell_0.5_μm_thick_by_direct_absorption_percent": 0.0}, "structure": {"cell": {"a": 6.139, "b": 7.41, "c": 11.123, "alpha": 90.72, "beta": 82.15, "gamma": 70.05}, "sites": [["C", "2i", 0.0077, 0.333, 0.1711], ["C", "2i", 0.0191, 0.1506, 0.8736], ["C", "2i", 0.0724, 0.7414, 0.2206], ["C", "2i", 0.0741, 0.7227, 0.713], ["C", "2i", 0.0697, 0.2453, 0.6684], ["C", "2i", 0.2258, 0.5377, 0.8421], ["C", "2i", 0.2519, 0.0286, 0.8572], ["C", "2i", 0.3017, 0.121, 0.6509], ["C", "2i", 0.3122, 0.5876, 0.7195], ["C", "2i", 0.392, 0.0125, 0.746], ["C", "2i", 0.457, 0.1025, 0.5308], ["H", "2i", 0.0003, 0.3326, 0.5953], ["H", "2i", 0.0915, 0.8354, 0.0396], ["H", "2i", 0.2292, 0.3566, 0.0323], ["H", "2i", 0.2529, 0.6448, 0.2069], ["H", "2i", 0.2218, 0.8477, 0.5288], ["H", "2i", 0.2335, 0.9467, 0.3951], ["H", "2i", 0.3277, 0.9473, 0.9308], ["H", "2i", 0.3658, 0.2057, 0.4692], ["H", "2i", 0.3885, 0.711, 0.4066], ["H", "2i", 0.4275, 0.0844, 0.2656], ["O", "2i", 0.0128, 0.1684, 0.3663], ["O", "2i", 0.2161, 0.284, 0.1098], ["O", "2i", 0.3197, 0.4303, 0.9188], ["O", "2i", 0.4979, 0.5344, 0.648], ["N", "2i", 0.3336, 0.8483, 0.4489]], "relaxed_in": "r²SCAN+rVV10", "starting_structure": "a measured one from the Crystallography Open Database"}, "ground_state": {"method": "r²SCAN+rVV10", "program": "dft", "energy_above_hull_meV_per_atom": 243, "magnetic_order": "none"}, "notes_on_the_results": {"notes": ["Every transition is moved up by 1.07 eV, which makes the least direct gap 4.18 eV, as in HSE06. The band gap in HSE06 is 4.12 eV, and without phonons nothing is absorbed between the two.", "The transition across r²SCAN+rVV10's least direct gap, at the zone-boundary point k = (0.5, 0.5, 0.5), is forbidden or nearly so: its Kane energy 2|p|²/m is under 0.01 eV. The first transition at that point whose mean Kane energy is 1 eV or more lies 1.16 eV higher.", "Some polarisation reaches 1 per μm at 4.28 eV, and at 4.67 eV all of them do, a spread of 0.38 eV. The first polarisation lies at 48° from a and the last at 35° from b, 84° apart. In between, the strongest absorption falls back to 0.94 per μm, at 4.42 eV.", "Up to 11 eV, the mean ε₂, smoothed by 0.1 eV, has peaks of 4.2 at 5.2 eV, 4.1 at 6.2 eV, 3.5 at 6.6 eV and 2.0 at 8.1 eV.", "The remaining notes are on the crystal's structure and ground state.", "Its volume ends 6% smaller than in the measured structure from which it began. The calculation leaves out thermal and zero-point expansion."]}, "run_times": {"this_property": ["HSE06 single point with band energies (52 atoms, 12 k-points, bands at 7 k-points): 24 s on 16 vCPUs (AMD EPYC).", "r²SCAN+rVV10 single point with independent-particle optics (52 atoms, 40 k-points, 202 bands, k·p interpolation between the k-points): 39 s on 16 vCPUs (AMD EPYC).", "r²SCAN+rVV10 single point with independent-particle optics (52 atoms, 40 k-points, 1 k-point for the optics, 71 empty bands): 30 s on 16 vCPUs (AMD EPYC).", "Together these used 25 vCPU-minutes."]}}